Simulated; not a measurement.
{"formula": "Na5AgF6", "space_group": "C2/m", "property": "effective masses", "method": {"name": "r²SCAN without spin–orbit coupling or phonons, as the bare bands' conductivity masses, averaged over each edge's carriers at 300 K", "program": "The DFT code and BoltzTraP2 26.3.1", "known_error": "We have no test on bands as narrow as its holes', whose masses depend strongly on the functional, and whose real carriers often hop as small polarons, while in our tests the electrons' masses of 12 semiconductors were 8% off HSE06's."}, "notes": ["A carrier's mass is the harmonic mean over directions.", "The distance to the next band is the least at one k-point, among the states within 0.1 eV of the edge.", "Values are capped at 50 mₑ. A heavier mass is only rough, and the interpolation's noise can make it far too light.", "Coordinates of k are in the reciprocal axes of the conventional cell.", "The remaining notes are on the crystal's structure and ground state.", "r²SCAN puts Cu's and Ag's filled d levels too high, so such a compound's gap is typically 1 to 2 eV too narrow, and can close."], "values": {"electron_mass_mₑ": 0.62, "electron_masses_by_direction_mₑ": {"along b": 0.61, "across that direction": 0.62}, "electron_density_of_states_mass_mₑ": 0.61, "effective_density_of_conduction_states_at_300_K_per_cm3": 1.2e+19, "conduction_bottom_at": "Γ", "distance_to_the_next_conduction_band_eV": 4.55, "hole_mass_mₑ": 19, "hole_masses_by_direction_mₑ": {"at 4° from [101]": 7.2, "along b": "over 50", "at 3° from [10−1]": "over 50"}, "hole_density_of_states_mass_mₑ": 24, "effective_density_of_valence_states_at_300_K_per_cm3": 2.9e+21, "valence_top_at": "zone-boundary point k = (0, 1, 0)", "distance_to_the_next_valence_band_eV": 0.01}, "structure": {"cell": {"a": 5.722, "b": 9.891, "c": 5.711, "beta": 109.68}, "sites": [["Na", "2a", 0, 0, 0], ["Na", "4g", 0, 0.336, 0], ["Na", "4h", 0, 0.1669, 0.5], ["Ag", "2d", 0, 0.5, 0.5], ["F", "4i", 0.2383, 0, 0.7608], ["F", "8j", 0.24, 0.1741, 0.2431]], "relaxed_in": "r²SCAN", "starting_structure": "a calculated one from the Alexandria database"}, "ground_state": {"method": "r²SCAN", "program": "dft", "energy_above_hull_meV_per_atom": 14, "magnetic_order": "none"}, "notes_on_the_results": {"notes": ["Holes, whose edge lies at the zone-boundary point k = (0, 1, 0): 7.19 mₑ at 4° from [101], 57 along b and 220 at 3° from [10−1], with a harmonic mean of 18.6. Their density-of-states mass, with all bands and valleys, is 23.6 mₑ. At the edge's own wavevector, the next band lies 0.13 eV lower. Among the states within 0.1 eV of the edge, that vertical distance falls to about 0.01 eV."]}, "run_times": {"this_property": ["r²SCAN single point with band energies, 5 runs (12 atoms, 4×4×4 k-mesh): from 6 s (bands at 134 k-points) to 16 s (bands at 320 k-points) on 16 vCPUs (Intel Xeon), summing to 53 s.", "BoltzTraP2, band interpolation and Boltzmann transport (12 atoms, 3 bands, 503 irreducible k-points): 8 s on 4 vCPUs (AMD EPYC).", "Together these used 15 vCPU-minutes."]}}